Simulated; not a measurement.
{"molecule": "VO(OiPr)3", "what": "The cross section and rate for the ionisation of triisopropoxooxovanadium by electrons, with its polarisability, in the gas", "formula": "C9H21O4V", "ligands": {"OiPr": "isopropoxo"}, "about": "Each species is calculated as one molecule in vacuum, in its lowest form found. Molecules are chosen to fill series, and some have never been made.", "series": ["The ions of V(O)X3, in the gas", "The ions of VO(OiPr)ₙ, in the gas"], "method": {"structure": "The lowest form found of the neutral, a singlet, from starts that the learned potential OrbMol-v2 proposed. It was relaxed in ωB97X-D3(BJ), in PySCF.", "cross_section": "The binary-encounter-Bethe (BEB) model of Kim and Rudd (Phys. Rev. A 50, 3954), a formula with no fitted constant, on the binding and kinetic energies of Hartree–Fock orbitals from PySCF 2.15.1. Those are in def2-TZVP. The level with the largest share (95%) of the orbital that ωB97X-D3(BJ)'s ion lacks is moved to ωB97M-V's vertical ionisation energy, as is any that lies above that, and the others keep Hartree–Fock's energies, which are often too deep. The rates depend strongly on those levels, so they're rougher than the peak. It's the total over all the ions that a collision gives, but leaves out excitation followed by autoionisation. Orbitals of like energies are listed together. Atoms beyond Ne have that basis uncontracted, and SBKJC core potentials, after Huo and Kim (Chem. Phys. Lett. 319, 576). Ionisation from those cores is left out.", "on_G₀W₀'s_levels": "The same sum, on ωB97X-D3(BJ)'s orbitals in that basis, with their binding energies from PySCF's G₀W₀ (density-fitted, by analytic continuation), and with no level moved. Each estimates a band of the photoelectron spectrum, without spin–orbit coupling, though beyond about 20 eV a real band often breaks up into satellites. Levels that DFT puts deeper than 40 eV only keep DFT's energies, and are marked so. A level's make-up is Löwdin's, in the free atoms' orbitals.", "dipole_and_polarisability": "ωB97M-V without its VV10 term, in PySCF, with all electrons in x2c-TZVPPall and diffuse functions. The polarisability is the electronic part alone, from the dipole in small static fields."}, "checks_against_measurements": ["On 1 measured peak cross section of a transition metal's compound, BEB on Hartree–Fock's levels is off by 0.30 Å² (2.0%), but that is too few to judge. BEB on G₀W₀'s levels is off by 9.7%.", "The rates, and the cross sections away from the peak, aren't checked.", "On 23 measured first photoelectron bands of transition metals' compounds (mostly closed shells), G₀W₀ is off by a mean of 0.25 eV (2.6%) and at most 0.7 eV, which passes the limit of 5% that was set beforehand. Their deeper levels aren't checked.", "On 16 measured polarisabilities (of hydrides, halides, three metallocenes and OsO4), ωB97M-V is off by a mean of 0.31 Å³ (3.6%), which passes the limit of 6% that was set beforehand, as do its trends. It had no case like this one, so this counts as unchecked."], "doubts": ["Some of these results are doubtful; see the notes after them."], "vertical_ionisation_energy_eV": {"ωB97M-V": 9.6, "PBE0-D3(BJ)": 9.12, "r²SCAN-D4": 8.76, "B2GP-PLYP-D3(BJ)": 9.57}, "Hartree–Fock_orbitals_[binding_eV,kinetic_eV,electrons]": [[11.5, 57.4, 2, "moved to the ionisation energy"], [11.9, 52.4, 4], [12.3, 45.8, 2], [12.6, 45.7, 4], [13.7, 34.6, 2], [13.9, 47.9, 4], [14.0, 35.2, 4], [14.2, 39.3, 2], [14.4, 46.4, 4], [14.6, 27.8, 2], [14.9, 31.2, 4], [14.9, 43.7, 2], [15.1, 38.3, 4], [15.7, 68.2, 2], [16.2, 35.7, 2], [16.6, 38.6, 4], [17.2, 41.8, 6], [18.0, 36.4, 6], [21.8, 42.1, 6], [25.5, 35.1, 6], [28.2, 41.4, 6], [33.8, 85.7, 2], [36.2, 71.0, 6], [60.7, 75.3, 6], [93.6, 41.8, 2], [305.9, 435.9, 18], [559.5, 794.5, 8]], "BEB_cross_section_Å²": {"10 eV": 0.0378, "12 eV": 0.259, "15 eV": 1.84, "20 eV": 8.04, "30 eV": 18.3, "50 eV": 27.9, "70 eV": 30.7, "100 eV": 30.8, "200 eV": 25.5, "500 eV": 15.5, "1000 eV": 9.5}, "its_peak": {"eV": 84, "Å²": 31.1}, "BEB_rate_coefficient_for_Maxwellian_electrons_m³_per_s": {"kT = 2 eV": {"value": 3.1e-16, "with_the_methods'_highest_and_lowest_ionisation_energies": [3.1e-16, 3.9e-16]}, "kT = 3 eV": {"value": 3.4e-15, "with_the_methods'_highest_and_lowest_ionisation_energies": [3.4e-15, 3.7e-15]}, "kT = 5 eV": {"value": 2.8e-14, "with_the_methods'_highest_and_lowest_ionisation_energies": [2.8e-14, 2.9e-14]}, "kT = 10 eV": {"value": 1.8e-13, "with_the_methods'_highest_and_lowest_ionisation_energies": [1.8e-13, 1.8e-13]}}, "on_G₀W₀'s_levels": {"G₀W₀_levels_[binding_eV,kinetic_eV,electrons,make-up]": [[9.8, 62.7, 2, "74% O 2p, 21% C 2p"], [10.3, 58.9, 4, "62% O 2p, 21% C 2p"], [10.8, 52.3, 2, "55% O 2p, 22% C 2p"], [11.2, 52.4, 4, "38% O 2p, 38% C 2p"], [12.4, 52.5, 4, "52% O 2p, 22% C 2p"], [12.8, 34.6, 6, "54% C 2p, 33% H 1s"], [12.9, 41.7, 2, "35% C 2p, 31% H 1s"], [12.9, 49.0, 4, "34% O 2p, 29% C 2p"], [13.3, 56.2, 2, "42% O 2p, 27% C 2p"], [13.6, 59.1, 2, "39% O 2p, 26% C 2p"], [13.7, 28.4, 2, "60% C 2p, 38% H 1s"], [13.8, 35.1, 8, "51% C 2p, 30% H 1s"], [14.8, 36.1, 6, "56% C 2p, 21% O 2p"], [15.5, 39.3, 6, "53% C 2p"], [16.2, 36.6, 6, "47% C 2p, 25% O 2p"], [19.3, 44.5, 4, "26% H 1s, 25% C 2s"], [19.4, 41.8, 2, "26% C 2s, 25% H 1s"], [22.5, 36.0, 6, "48% C 2s, 32% H 1s"], [24.4, 43.5, 6, "51% C 2s, 21% H 1s"], [27.5, 87.5, 2, "84% O 2s"], [30.0, 70.4, 6, "63% O 2s"], [51.0, 73.8, 6, "96% V 3p", "DFT's"], [78.5, 40.9, 2, "96% V 3s", "DFT's"], [279.9, 435.5, 18, "99% C 1s", "DFT's"], [523.0, 793.8, 8, "100% O 1s", "DFT's"]], "BEB_cross_section_Å²": {"10 eV": 0.0199, "12 eV": 0.707, "15 eV": 3.82, "20 eV": 11.7, "30 eV": 23.5, "50 eV": 33.7, "70 eV": 36.4, "100 eV": 36.1, "200 eV": 29.4, "500 eV": 17.7, "1000 eV": 10.8}, "its_peak": {"eV": 80, "Å²": 36.6}, "BEB_rate_coefficient_for_Maxwellian_electrons_m³_per_s": {"kT = 2 eV": 5.8e-16, "kT = 3 eV": 5.5e-15, "kT = 5 eV": 4.1e-14, "kT = 10 eV": 2.3e-13}, "agreement": "Its first level, at 9.77 eV, is 2% above ωB97M-V's vertical ionisation energy. Its peak is 18% above that on Hartree–Fock's levels, and its rate at kT = 3 eV is 64% above theirs."}, "in_ωB97M-V": {"dipole_moment_D": 0.98, "mean_polarisability_Å³": 24.4}, "atoms_in_ωB97X-D3(BJ)_Å": "V 0.000 0.000 0.000; O -0.660 0.438 -1.349; C 1.404 -2.058 -2.395; C 2.229 -1.111 -1.532; C 2.617 0.170 -2.260; O 1.526 -0.801 -0.329; H 0.486 -1.558 -2.742; H 1.123 -2.954 -1.822; H 1.980 -2.376 -3.278; H 3.146 -1.631 -1.203; H 1.716 0.703 -2.603; H 3.187 0.833 -1.593; H 3.240 -0.060 -3.139; C -3.384 -0.510 0.453; C -2.360 -1.635 0.543; C -2.297 -2.484 -0.720; O -1.070 -1.104 0.845; H -4.397 -0.921 0.316; H -3.157 0.146 -0.402; H -3.375 0.093 1.374; H -2.612 -2.284 1.401; H -3.267 -2.972 -0.906; H -1.528 -3.265 -0.620; H -2.051 -1.857 -1.591; C -1.438 3.079 0.655; C 0.054 2.809 0.806; C 0.872 3.322 -0.373; O 0.286 1.414 0.999; H -1.991 2.670 1.514; H -1.631 4.162 0.600; H -1.820 2.611 -0.266; H 0.415 3.292 1.732; H 1.937 3.080 -0.235; H 0.524 2.860 -1.310; H 0.772 4.415 -0.466", "notes_on_the_results": {"doubts": ["In the reference determinant of B2GP-PLYP-D3(BJ), VO(OiPr)3⁺ at the neutral's structure is a mixture of spins (⟨S²⟩ is 1.05, against 0.75 for a pure doublet), which makes B2GP-PLYP-D3(BJ) less sure."]}, "run_times": ["ωB97X-D3(BJ) relaxations of a neutral species, with its vibrations, and its single points in four functionals and with spin–orbit coupling, and its ions at that structure, its Hartree–Fock orbitals and its dipole in small fields, in PySCF (35 atoms): 6,132 s on 16 vCPUs (AMD EPYC).", "ωB97X-D3(BJ) single points of a neutral and its cation, with the neutral's Hartree–Fock orbitals and G0W0 levels, in PySCF (35 atoms): 1,030 s on 32 vCPUs (AMD EPYC)."]}